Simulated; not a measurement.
{"material": "amorphous Ho₀.₇Si₀.₃O₁.₆₅ on 4H-SiC", "family": "amorphous insulators on GaN and silicon carbide", "design": {"channel": "4H-SiC", "host": "Ho", "guest": "Si", "share": 0.3, "nitrogen": 0}, "what": "one periodic stack of amorphous Ho₀.₇Si₀.₃O₁.₆₅ and 4H-SiC(0001), with two interfaces", "formula": "Ho26C120H24O73Si131", "method": "Quenched from the melt with the learned potential PET-MAD, and partly relaxed in r²SCAN (our DFT code) with the channel's inner planes held. The barriers use this stack's line-up, HSE06 edges for the channel, and dielectric-dependent PBE0 edges for the vibrating glass. The channel is two mirrored halves, whose backs are capped with hydrogen and face each other across a gap.", "check_against_measurements": {"summary": "Barriers for holes were compared with 18 photoemission values from three groups, mostly of simple oxides on GaN. A change of insulator within one group's values was 0.63 eV off, against 1.03 eV for predicting no change, but among the metal oxides alone it was hardly better than predicting no change. Barriers for electrons failed the same check (1.6 eV off, no better than no change), and oxynitrides, the interface's own dipole and the other properties are unchecked.", "properties": {"barrier for holes": {"bar": "missed, with an error in a change of 0.63 eV, where 0.5 was allowed and predicting no change gives 1.03", "least_change_taken_as_resolved": "0.65 eV"}}, "failed": {"barrier for electrons": "an error in a change of 1.63 eV, against a bar of 0.50 and 1.60 for predicting no change"}}, "known_limit": "Against 12 measured cases on GaN and SiC, ten of this method's conduction edges were within about 0.8 eV, as often high as low. MgO's was about 3 eV too low, and that of an oxide of Al and Ti 1.5 eV too high. So a change in the barrier for electrons between insulators was no better than predicting none. Where our DFT code holds a lanthanide's 4f shell in the core, it uses pslibrary's PAW files with an added f projector. That projector was set by agreement with VASP, so a repeat in VASP isn't wholly independent.", "caveats": ["The learned potential treated Ho as Y. DFT has Ho with its 4f shell in the core, so the edges leave out any 4f levels.", "By our own rule, a cell is partly crystallised if its cations' strongest Bragg peak is over half a perfect crystal's. Glassy ones have 0.15 to 0.4 of it, and some lie between.", "The hybrid's gaps of these glasses can miss those of real films by about 2 eV either way. Silica's is 9.9 eV against a measured 8.9 (Afanas'ev and Stesmans, 2000), and MgO's barriers on GaN are 2.3 eV for holes and 0.1 for electrons, against a measured 1.2 and 2.8 (Supardan and colleagues, 2019)."], "quench_ps": 13.8, "partly_crystallised": false, "strongest_bragg_peak_of_the_cations": 0.193, "barriers_ev": {"electrons": 1.052, "holes": 2.173}, "r2scan_gap_at_one_k_point_ev": 2.731, "largest_force_left_ev_angstrom": 0.086, "structure_from_learned_potential": {"lattice_angstrom": [[9.228, 5.328, 0.0], [-9.228, 5.328, 0.0], [0.0, 0.0, 45.043]], "sites_fractional": [["Si", 0.0004, 0.5038, 0.6064], ["Si", 0.1689, 0.8351, 0.6071], ["Si", 0.0005, 0.01, 0.6066], ["Si", 0.1662, 0.3449, 0.6075], ["Si", 0.3351, 0.6735, 0.6083], ["Si", 0.3295, 0.1704, 0.6085], ["Si", 0.4984, 0.5039, 0.6098], ["Si", 0.6693, 0.8357, 0.6094], ["Si", 0.5032, 0.0055, 0.6117], ["Si", 0.6662, 0.3347, 0.6092], ["Si", 0.8385, 0.6706, 0.6091], ["Si", 0.833, 0.1696, 0.6076], ["C", 0.1676, 0.67, 0.5932], ["C", 0.3348, 0.0043, 0.5961], ["C", 0.1674, 0.1752, 0.5942], ["C", 0.3354, 0.5062, 0.5943], ["C", 0.5036, 0.8397, 0.5955], ["C", 0.4983, 0.3357, 0.5959], ["C", 0.6694, 0.6678, 0.5958], ["C", 0.8326, 0.0018, 0.5939], ["C", 0.6652, 0.1692, 0.5947], ["C", 0.8323, 0.5029, 0.5945], ["C", 0.002, 0.8395, 0.595], ["C", 0.9991, 0.3375, 0.5935], ["Si", 0.1671, 0.6672, 0.5519], ["Si", 0.3342, 0.0008, 0.553], ["Si", 0.167, 0.1684, 0.5522], ["Si", 0.334, 0.5012, 0.5525], ["Si", 0.5011, 0.8351, 0.5532], ["Si", 0.4995, 0.3336, 0.5531], ["Si", 0.6671, 0.6665, 0.5531], ["Si", 0.8325, 0.9998, 0.5523], ["Si", 0.6658, 0.1665, 0.5529], ["Si", 0.8326, 0.5003, 0.5525], ["Si", 0.9998, 0.834, 0.5524], ["Si", 0.9998, 0.3341, 0.552], ["C", 0.1667, 0.5, 0.5387], ["C", 0.3333, 0.8333, 0.5387], ["C", 0.1667, 1.0, 0.5387], ["C", 0.3333, 0.3333, 0.5387], ["C", 0.5, 0.6667, 0.5387], ["C", 0.5, 0.1667, 0.5387], ["C", 0.6667, 0.5, 0.5387], ["C", 0.8333, 0.8333, 0.5387], ["C", 0.6667, 1.0, 0.5387], ["C", 0.8333, 0.3333, 0.5387], ["C", 0.0, 0.6667, 0.5387], ["C", 0.0, 0.1667, 0.5387], ["Si", 0.1667, 0.5, 0.4966], ["Si", 0.3333, 0.8333, 0.4966], ["Si", 0.1667, 1.0, 0.4966], ["Si", 0.3333, 0.3333, 0.4966], ["Si", 0.5, 0.6667, 0.4966], ["Si", 0.5, 0.1667, 0.4966], ["Si", 0.6667, 0.5, 0.4966], ["Si", 0.8333, 0.8333, 0.4966], ["Si", 0.6667, 1.0, 0.4966], ["Si", 0.8333, 0.3333, 0.4966], ["Si", 0.0, 0.6667, 0.4966], ["Si", 0.0, 0.1667, 0.4966], ["C", 0.1667, 0.6667, 0.4826], ["C", 0.3333, 0.0, 0.4826], ["C", 0.1667, 0.1667, 0.4826], ["C", 0.3333, 0.5, 0.4826], ["C", 0.5, 0.8333, 0.4826], ["C", 0.5, 0.3333, 0.4826], ["C", 0.6667, 0.6667, 0.4826], ["C", 0.8333, 0.0, 0.4826], ["C", 0.6667, 0.1667, 0.4826], ["C", 0.8333, 0.5, 0.4826], ["C", 0.0, 0.8333, 0.4826], ["C", 0.0, 0.3333, 0.4826], ["Si", 0.1667, 0.6667, 0.4407], ["Si", 0.3333, 0.0, 0.4407], ["Si", 0.1667, 0.1667, 0.4407], ["Si", 0.3333, 0.5, 0.4407], ["Si", 0.5, 0.8333, 0.4407], ["Si", 0.5, 0.3333, 0.4407], ["Si", 0.6667, 0.6667, 0.4407], ["Si", 0.8333, 0.0, 0.4407], ["Si", 0.6667, 0.1667, 0.4407], ["Si", 0.8333, 0.5, 0.4407], ["Si", 0.0, 0.8333, 0.4407], ["Si", 0.0, 0.3333, 0.4407], ["C", 1.0, 0.5, 0.4269], ["C", 0.1667, 0.8333, 0.4269], ["C", 0.0, 0.0, 0.4269], ["C", 0.1667, 0.3333, 0.4269], ["C", 0.3333, 0.6667, 0.4269], ["C", 0.3333, 0.1667, 0.4269], ["C", 0.5, 0.5, 0.4269], ["C", 0.6667, 0.8333, 0.4269], ["C", 0.5, 1.0, 0.4269], ["C", 0.6667, 0.3333, 0.4269], ["C", 0.8333, 0.6667, 0.4269], ["C", 0.8333, 0.1667, 0.4269], ["Si", 1.0, 0.5, 0.3848], ["Si", 0.1667, 0.8333, 0.3848], ["Si", 0.0, 0.0, 0.3848], ["Si", 0.1667, 0.3333, 0.3848], ["Si", 0.3333, 0.6667, 0.3848], ["Si", 0.3333, 0.1667, 0.3848], ["Si", 0.5, 0.5, 0.3848], ["Si", 0.6667, 0.8333, 0.3848], ["Si", 0.5, 1.0, 0.3848], ["Si", 0.6667, 0.3333, 0.3848], ["Si", 0.8333, 0.6667, 0.3848], ["Si", 0.8333, 0.1667, 0.3848], ["C", 0.1667, 0.6667, 0.3708], ["C", 0.3333, 0.0, 0.3708], ["C", 0.1667, 0.1667, 0.3708], ["C", 0.3333, 0.5, 0.3708], ["C", 0.5, 0.8333, 0.3708], ["C", 0.5, 0.3333, 0.3708], ["C", 0.6667, 0.6667, 0.3708], ["C", 0.8333, 0.0, 0.3708], ["C", 0.6667, 0.1667, 0.3708], ["C", 0.8333, 0.5, 0.3708], ["C", 0.0, 0.8333, 0.3708], ["C", 0.0, 0.3333, 0.3708], ["H", 0.1667, 0.6667, 0.3471], ["H", 0.3333, 0.0, 0.3471], ["H", 0.1667, 0.1667, 0.3471], ["H", 0.3333, 0.5, 0.3471], ["H", 0.5, 0.8333, 0.3471], ["H", 0.5, 0.3333, 0.3471], ["H", 0.6667, 0.6667, 0.3471], ["H", 0.8333, 0.0, 0.3471], ["H", 0.6667, 0.1667, 0.3471], ["H", 0.8333, 0.5, 0.3471], ["H", 0.0, 0.8333, 0.3471], ["H", 0.0, 0.3333, 0.3471], ["Si", 0.0018, 0.4999, 0.9989], ["Si", 0.1688, 0.8322, 0.9993], ["Si", 0.0011, 0.9959, 0.9992], ["Si", 0.1698, 0.3281, 0.9998], ["Si", 0.3301, 0.6619, 0.9989], ["Si", 0.3346, 0.1691, 0.9996], ["Si", 0.4991, 0.4934, 0.9998], ["Si", 0.6635, 0.8317, 0.9994], ["Si", 0.5, 0.9986, 0.0015], ["Si", 0.6675, 0.3325, 0.0015], ["Si", 0.8395, 0.6717, 0.9981], ["Si", 0.8341, 0.1649, 0.0012], ["C", 0.1666, 0.6649, 0.0139], ["C", 0.3346, 0.0015, 0.0134], ["C", 0.1654, 0.1626, 0.014], ["C", 0.3341, 0.4969, 0.0134], ["C", 0.4966, 0.8304, 0.0139], ["C", 0.5016, 0.332, 0.0147], ["C", 0.6673, 0.664, 0.0123], ["C", 0.8342, 0.9978, 0.0133], ["C", 0.6677, 0.1654, 0.0152], ["C", 0.8348, 0.5019, 0.0126], ["C", 0.0021, 0.8326, 0.014], ["C", 0.003, 0.3319, 0.013], ["Si", 0.1667, 0.6664, 0.0556], ["Si", 0.3334, 0.0003, 0.0557], ["Si", 0.1661, 0.1657, 0.0558], ["Si", 0.3334, 0.4996, 0.0556], ["Si", 0.499, 0.8326, 0.0558], ["Si", 0.5002, 0.3333, 0.0562], ["Si", 0.6669, 0.6659, 0.0552], ["Si", 0.8337, 0.9996, 0.0556], ["Si", 0.6666, 0.1663, 0.0566], ["Si", 0.8339, 0.5013, 0.0554], ["Si", 0.0002, 0.833, 0.0557], ["Si", 0.0011, 0.3334, 0.0556], ["C", 0.1667, 0.5, 0.0698], ["C", 0.3333, 0.8333, 0.0698], ["C", 0.1667, 1.0, 0.0698], ["C", 0.3333, 0.3333, 0.0698], ["C", 0.5, 0.6667, 0.0698], ["C", 0.5, 0.1667, 0.0698], ["C", 0.6667, 0.5, 0.0698], ["C", 0.8333, 0.8333, 0.0698], ["C", 0.6667, 1.0, 0.0698], ["C", 0.8333, 0.3333, 0.0698], ["C", 0.0, 0.6667, 0.0698], ["C", 0.0, 0.1667, 0.0698], ["Si", 0.1667, 0.5, 0.1118], ["Si", 0.3333, 0.8333, 0.1118], ["Si", 0.1667, 1.0, 0.1118], ["Si", 0.3333, 0.3333, 0.1118], ["Si", 0.5, 0.6667, 0.1118], ["Si", 0.5, 0.1667, 0.1118], ["Si", 0.6667, 0.5, 0.1118], ["Si", 0.8333, 0.8333, 0.1118], ["Si", 0.6667, 1.0, 0.1118], ["Si", 0.8333, 0.3333, 0.1118], ["Si", 0.0, 0.6667, 0.1118], ["Si", 0.0, 0.1667, 0.1118], ["C", 0.1667, 0.6667, 0.1258], ["C", 0.3333, 0.0, 0.1258], ["C", 0.1667, 0.1667, 0.1258], ["C", 0.3333, 0.5, 0.1258], ["C", 0.5, 0.8333, 0.1258], ["C", 0.5, 0.3333, 0.1258], ["C", 0.6667, 0.6667, 0.1258], ["C", 0.8333, 0.0, 0.1258], ["C", 0.6667, 0.1667, 0.1258], ["C", 0.8333, 0.5, 0.1258], ["C", 0.0, 0.8333, 0.1258], ["C", 0.0, 0.3333, 0.1258], ["Si", 0.1667, 0.6667, 0.1677], ["Si", 0.3333, 0.0, 0.1677], ["Si", 0.1667, 0.1667, 0.1677], ["Si", 0.3333, 0.5, 0.1677], ["Si", 0.5, 0.8333, 0.1677], ["Si", 0.5, 0.3333, 0.1677], ["Si", 0.6667, 0.6667, 0.1677], ["Si", 0.8333, 0.0, 0.1677], ["Si", 0.6667, 0.1667, 0.1677], ["Si", 0.8333, 0.5, 0.1677], ["Si", 0.0, 0.8333, 0.1677], ["Si", 0.0, 0.3333, 0.1677], ["C", 1.0, 0.5, 0.1816], ["C", 0.1667, 0.8333, 0.1816], ["C", 0.0, 0.0, 0.1816], ["C", 0.1667, 0.3333, 0.1816], ["C", 0.3333, 0.6667, 0.1816], ["C", 0.3333, 0.1667, 0.1816], ["C", 0.5, 0.5, 0.1816], ["C", 0.6667, 0.8333, 0.1816], ["C", 0.5, 1.0, 0.1816], ["C", 0.6667, 0.3333, 0.1816], ["C", 0.8333, 0.6667, 0.1816], ["C", 0.8333, 0.1667, 0.1816], ["Si", 1.0, 0.5, 0.2236], ["Si", 0.1667, 0.8333, 0.2236], ["Si", 0.0, 0.0, 0.2236], ["Si", 0.1667, 0.3333, 0.2236], ["Si", 0.3333, 0.6667, 0.2236], ["Si", 0.3333, 0.1667, 0.2236], ["Si", 0.5, 0.5, 0.2236], ["Si", 0.6667, 0.8333, 0.2236], ["Si", 0.5, 1.0, 0.2236], ["Si", 0.6667, 0.3333, 0.2236], ["Si", 0.8333, 0.6667, 0.2236], ["Si", 0.8333, 0.1667, 0.2236], ["C", 0.1667, 0.6667, 0.2376], ["C", 0.3333, 0.0, 0.2376], ["C", 0.1667, 0.1667, 0.2376], ["C", 0.3333, 0.5, 0.2376], ["C", 0.5, 0.8333, 0.2376], ["C", 0.5, 0.3333, 0.2376], ["C", 0.6667, 0.6667, 0.2376], ["C", 0.8333, 0.0, 0.2376], ["C", 0.6667, 0.1667, 0.2376], ["C", 0.8333, 0.5, 0.2376], ["C", 0.0, 0.8333, 0.2376], ["C", 0.0, 0.3333, 0.2376], ["H", 0.1667, 0.6667, 0.2614], ["H", 0.3333, 0.0, 0.2614], ["H", 0.1667, 0.1667, 0.2614], ["H", 0.3333, 0.5, 0.2614], ["H", 0.5, 0.8333, 0.2614], ["H", 0.5, 0.3333, 0.2614], ["H", 0.6667, 0.6667, 0.2614], ["H", 0.8333, 0.0, 0.2614], ["H", 0.6667, 0.1667, 0.2614], ["H", 0.8333, 0.5, 0.2614], ["H", 0.0, 0.8333, 0.2614], ["H", 0.0, 0.3333, 0.2614], ["Si", 0.6338, 0.9575, 0.7247], ["Ho", 0.5462, 0.7841, 0.8006], ["O", 0.1717, 0.738, 0.8303], ["O", 0.6637, 0.3097, 0.9649], ["O", 0.0477, 0.3443, 0.7541], ["O", 0.6779, 0.8246, 0.6453], ["Ho", 0.5821, 0.1838, 0.8201], ["O", 0.6609, 0.6572, 0.696], ["O", 0.3974, 0.898, 0.7924], ["O", 0.6188, 0.6059, 0.8784], ["Ho", 0.9089, 0.2111, 0.8421], ["O", 0.0035, 0.5226, 0.6428], ["O", 0.4936, 0.5067, 0.6462], ["Ho", 0.8796, 0.1284, 0.7679], ["O", 0.3449, 0.0332, 0.835], ["O", 0.0012, 0.9834, 0.9626], ["O", 0.1596, 0.8143, 0.6442], ["O", 0.7516, 0.3979, 0.7046], ["O", 0.1464, 0.4314, 0.8515], ["Ho", 0.5014, 0.4552, 0.8017], ["Si", 0.1361, 0.3714, 0.6789], ["O", 0.736, 0.1259, 0.8029], ["Si", 0.6943, 0.5192, 0.8651], ["Ho", 0.707, 0.6537, 0.7444], ["Ho", 0.2986, 0.7765, 0.7527], ["O", 0.6667, 0.3362, 0.6454], ["O", 0.9431, 0.443, 0.821], ["Ho", 0.5898, 0.2792, 0.7427], ["O", 0.4749, 0.1838, 0.6993], ["O", 0.176, 0.8371, 0.9638], ["O", 0.2717, 0.4982, 0.6978], ["O", 0.0581, 0.8716, 0.9117], ["O", 0.8767, 0.6811, 0.6473], ["Si", 0.3333, 0.3284, 0.9425], ["O", 0.6859, 0.1267, 0.7332], ["O", 0.4199, 0.5824, 0.8264], ["O", 0.0054, 0.1591, 0.8067], ["O", 0.6516, 0.8284, 0.9643], ["Ho", 0.3135, 0.8128, 0.9317], ["O", 0.3148, 0.2348, 0.9122], ["O", 0.492, 0.7672, 0.9048], ["O", 0.3027, 0.1647, 0.646], ["O", 0.3378, 0.1973, 0.9643], ["O", 0.6658, 0.8863, 0.7537], ["Ho", 0.5772, 0.4161, 0.6809], ["Ho", 0.8535, 0.8577, 0.6809], ["O", 0.7363, 0.971, 0.6971], ["Ho", 0.0397, 0.5635, 0.8637], ["O", 0.9302, 0.3612, 0.8952], ["Ho", 0.1179, 0.4473, 0.9318], ["Ho", 0.2487, 0.0495, 0.8869], ["O", 0.6752, 0.6751, 0.7914], ["O", 0.8124, 0.8294, 0.9181], ["O", 0.8564, 0.6975, 0.9611], ["Si", 0.1535, 0.1111, 0.6656], ["Si", 0.7589, 0.3018, 0.8932], ["O", 0.086, 0.0177, 0.8521], ["Ho", 0.5849, 0.667, 0.9315], ["Ho", 0.5884, 0.9677, 0.8829], ["O", 0.4991, 0.4289, 0.736], ["Ho", 0.9406, 0.6275, 0.7979], ["O", 0.2193, 0.9191, 0.734], ["Ho", 0.2538, 0.3411, 0.7402], ["Ho", 0.365, 0.572, 0.8741], ["O", 0.056, 0.873, 0.7821], ["Ho", 0.8814, 0.857, 0.8719], ["Si", 0.0218, 0.6657, 0.6594], ["O", 0.4596, 0.8587, 0.843], ["O", 0.003, 0.494, 0.9632], ["O", 0.0921, 0.6154, 0.7673], ["O", 0.7911, 0.5054, 0.7606], ["O", 0.7285, 0.4357, 0.8924], ["O", 0.4901, 0.2458, 0.786], ["O", 0.3342, 0.679, 0.6439], ["O", 0.5007, 0.0141, 0.6482], ["O", 0.4844, 0.4697, 0.9626], ["Ho", 0.7314, 0.2046, 0.6777], ["O", 0.8377, 0.1706, 0.6427], ["O", 0.3692, 0.6278, 0.7698], ["Si", 0.0801, 0.9296, 0.7468], ["O", 0.8126, 0.1669, 0.9645], ["O", 0.9234, 0.8359, 0.7295], ["O", 0.7008, 0.2068, 0.8629], ["O", 0.3399, 0.4682, 0.9195], ["Si", 0.6669, 0.1671, 0.9537], ["Si", 0.9447, 0.8467, 0.9394], ["O", 0.0519, 0.6671, 0.6939], ["O", 0.3218, 0.6525, 0.9627], ["O", 0.2763, 0.3321, 0.7891], ["O", 0.1958, 0.6271, 0.8999], ["O", 0.1604, 0.3591, 0.6436], ["O", 0.12, 0.9746, 0.6853], ["O", 0.3934, 0.9735, 0.8973], ["O", 0.8579, 0.6395, 0.852], ["O", 0.5189, 0.0174, 0.9638], ["O", 0.7886, 0.9911, 0.8621], ["Ho", 0.4824, 0.6891, 0.6758], ["O", 0.9829, 0.3445, 0.6911], ["Si", 0.3319, 0.8772, 0.8265], ["Ho", 0.9619, 0.4838, 0.7275], ["Ho", 0.3275, 0.9678, 0.6855], ["O", 0.186, 0.3219, 0.9625], ["O", 0.1577, 0.2301, 0.6891], ["O", 0.6024, 0.4008, 0.8394], ["O", 0.1151, 0.098, 0.7515], ["Ho", 0.1777, 0.4724, 0.8005], ["Ho", 0.1673, 0.0927, 0.8062], ["O", 0.0093, 0.0339, 0.6436], ["O", 0.6734, 0.1735, 0.9177], ["O", 0.4625, 0.8643, 0.7126]]}, "structure_after_r2scan": {"lattice_angstrom": [[9.228, 5.328, 0.0], [-9.228, 5.328, 0.0], [0.0, 0.0, 45.043]], "sites_fractional": [["Si", 0.9998, 0.5017, 0.6065], ["Si", 0.1681, 0.8327, 0.6073], ["Si", 0.999, 0.0067, 0.6068], ["Si", 0.1651, 0.3418, 0.6077], ["Si", 0.3344, 0.6712, 0.6088], ["Si", 0.328, 0.1678, 0.6087], ["Si", 0.4972, 0.5016, 0.61], ["Si", 0.6684, 0.833, 0.6096], ["Si", 0.5022, 0.0036, 0.6119], ["Si", 0.6653, 0.3333, 0.6093], ["Si", 0.8379, 0.6686, 0.609], ["Si", 0.8319, 0.1674, 0.6082], ["C", 0.1673, 0.6681, 0.5934], ["C", 0.3337, 0.0024, 0.5962], ["C", 0.1661, 0.1726, 0.5944], ["C", 0.3341, 0.5039, 0.5946], ["C", 0.5028, 0.8378, 0.5958], ["C", 0.4971, 0.3336, 0.5961], ["C", 0.6685, 0.6657, 0.5958], ["C", 0.8317, 0.0, 0.5942], ["C", 0.6648, 0.1678, 0.595], ["C", 0.8318, 0.5011, 0.5946], ["C", 0.0015, 0.8375, 0.5951], ["C", 0.9982, 0.3352, 0.5938], ["Si", 0.1673, 0.6668, 0.5521], ["Si", 0.334, 0.0004, 0.5531], ["Si", 0.1668, 0.1681, 0.5523], ["Si", 0.3337, 0.5008, 0.5527], ["Si", 0.501, 0.8348, 0.5534], ["Si", 0.4992, 0.3332, 0.5532], ["Si", 0.667, 0.666, 0.5532], ["Si", 0.8323, 0.9995, 0.5525], ["Si", 0.6658, 0.1662, 0.5531], ["Si", 0.8324, 0.4999, 0.5526], ["Si", 0.9998, 0.8337, 0.5525], ["Si", 0.9996, 0.3337, 0.5522], ["C", 0.1667, 0.5, 0.5387], ["C", 0.3333, 0.8333, 0.5387], ["C", 0.1667, 1.0, 0.5387], ["C", 0.3333, 0.3333, 0.5387], ["C", 0.5, 0.6667, 0.5387], ["C", 0.5, 0.1667, 0.5387], ["C", 0.6667, 0.5, 0.5387], ["C", 0.8333, 0.8333, 0.5387], ["C", 0.6667, 1.0, 0.5387], ["C", 0.8333, 0.3333, 0.5387], ["C", 0.0, 0.6667, 0.5387], ["C", 0.0, 0.1667, 0.5387], ["Si", 0.1667, 0.5, 0.4966], ["Si", 0.3333, 0.8333, 0.4966], ["Si", 0.1667, 1.0, 0.4966], ["Si", 0.3333, 0.3333, 0.4966], ["Si", 0.5, 0.6667, 0.4966], ["Si", 0.5, 0.1667, 0.4966], ["Si", 0.6667, 0.5, 0.4966], ["Si", 0.8333, 0.8333, 0.4966], ["Si", 0.6667, 1.0, 0.4966], ["Si", 0.8333, 0.3333, 0.4966], ["Si", 0.0, 0.6667, 0.4966], ["Si", 0.0, 0.1667, 0.4966], ["C", 0.1667, 0.6667, 0.4826], ["C", 0.3333, 0.0, 0.4826], ["C", 0.1667, 0.1667, 0.4826], ["C", 0.3333, 0.5, 0.4826], ["C", 0.5, 0.8333, 0.4826], ["C", 0.5, 0.3333, 0.4826], ["C", 0.6667, 0.6667, 0.4826], ["C", 0.8333, 0.0, 0.4826], ["C", 0.6667, 0.1667, 0.4826], ["C", 0.8333, 0.5, 0.4826], ["C", 0.0, 0.8333, 0.4826], ["C", 0.0, 0.3333, 0.4826], ["Si", 0.1667, 0.6667, 0.4407], ["Si", 0.3333, 0.0, 0.4407], ["Si", 0.1667, 0.1667, 0.4407], ["Si", 0.3333, 0.5, 0.4407], ["Si", 0.5, 0.8333, 0.4407], ["Si", 0.5, 0.3333, 0.4407], ["Si", 0.6667, 0.6667, 0.4407], ["Si", 0.8333, 0.0, 0.4407], ["Si", 0.6667, 0.1667, 0.4407], ["Si", 0.8333, 0.5, 0.4407], ["Si", 0.0, 0.8333, 0.4407], ["Si", 0.0, 0.3333, 0.4407], ["C", 1.0, 0.5, 0.4269], ["C", 0.1667, 0.8333, 0.4269], ["C", 0.0, 0.0, 0.4269], ["C", 0.1667, 0.3333, 0.4269], ["C", 0.3333, 0.6667, 0.4269], ["C", 0.3333, 0.1667, 0.4269], ["C", 0.5, 0.5, 0.4269], ["C", 0.6667, 0.8333, 0.4269], ["C", 0.5, 1.0, 0.4269], ["C", 0.6667, 0.3333, 0.4269], ["C", 0.8333, 0.6667, 0.4269], ["C", 0.8333, 0.1667, 0.4269], ["Si", 1.0, 0.5, 0.3848], ["Si", 0.1667, 0.8333, 0.3848], ["Si", 0.0, 0.0, 0.3848], ["Si", 0.1667, 0.3333, 0.3848], ["Si", 0.3333, 0.6667, 0.3848], ["Si", 0.3333, 0.1667, 0.3848], ["Si", 0.5, 0.5, 0.3848], ["Si", 0.6667, 0.8333, 0.3848], ["Si", 0.5, 1.0, 0.3848], ["Si", 0.6667, 0.3333, 0.3848], ["Si", 0.8333, 0.6667, 0.3848], ["Si", 0.8333, 0.1667, 0.3848], ["C", 0.1667, 0.6667, 0.3708], ["C", 0.3333, 0.0, 0.3708], ["C", 0.1667, 0.1667, 0.3708], ["C", 0.3333, 0.5, 0.3708], ["C", 0.5, 0.8333, 0.3708], ["C", 0.5, 0.3333, 0.3708], ["C", 0.6667, 0.6667, 0.3708], ["C", 0.8333, 0.0, 0.3708], ["C", 0.6667, 0.1667, 0.3708], ["C", 0.8333, 0.5, 0.3708], ["C", 0.0, 0.8333, 0.3708], ["C", 0.0, 0.3333, 0.3708], ["H", 0.1667, 0.6667, 0.3471], ["H", 0.3333, 0.0, 0.3471], ["H", 0.1667, 0.1667, 0.3471], ["H", 0.3333, 0.5, 0.3471], ["H", 0.5, 0.8333, 0.3471], ["H", 0.5, 0.3333, 0.3471], ["H", 0.6667, 0.6667, 0.3471], ["H", 0.8333, 0.0, 0.3471], ["H", 0.6667, 0.1667, 0.3471], ["H", 0.8333, 0.5, 0.3471], ["H", 0.0, 0.8333, 0.3471], ["H", 0.0, 0.3333, 0.3471], ["Si", 0.0012, 0.4989, 0.9986], ["Si", 0.1686, 0.8314, 0.9991], ["Si", 0.9998, 0.9948, 0.9992], ["Si", 0.1686, 0.3277, 0.9999], ["Si", 0.3292, 0.6607, 0.9988], ["Si", 0.3336, 0.1684, 0.9996], ["Si", 0.4981, 0.4927, 0.9996], ["Si", 0.6621, 0.8298, 0.9994], ["Si", 0.4991, 0.9973, 0.0015], ["Si", 0.6662, 0.3311, 0.0012], ["Si", 0.8384, 0.6705, 0.9981], ["Si", 0.833, 0.1636, 0.0011], ["C", 0.1659, 0.664, 0.0138], ["C", 0.334, 0.0009, 0.0132], ["C", 0.1644, 0.1618, 0.0138], ["C", 0.3333, 0.4962, 0.0134], ["C", 0.4959, 0.8294, 0.0138], ["C", 0.5011, 0.3314, 0.0145], ["C", 0.6666, 0.6629, 0.0123], ["C", 0.833, 0.9967, 0.0131], ["C", 0.6669, 0.1644, 0.0151], ["C", 0.8339, 0.5005, 0.0122], ["C", 0.0018, 0.8318, 0.0138], ["C", 0.0017, 0.3309, 0.0129], ["Si", 0.1665, 0.6662, 0.0554], ["Si", 0.3332, 0.0002, 0.0555], ["Si", 0.1658, 0.1654, 0.0557], ["Si", 0.3332, 0.4995, 0.0555], ["Si", 0.4986, 0.8323, 0.0557], ["Si", 0.5002, 0.3332, 0.0561], ["Si", 0.6667, 0.6655, 0.0551], ["Si", 0.8335, 0.9993, 0.0555], ["Si", 0.6664, 0.166, 0.0565], ["Si", 0.8337, 0.501, 0.0552], ["Si", 0.0003, 0.8328, 0.0555], ["Si", 0.0009, 0.333, 0.0555], ["C", 0.1667, 0.5, 0.0698], ["C", 0.3333, 0.8333, 0.0698], ["C", 0.1667, 1.0, 0.0698], ["C", 0.3333, 0.3333, 0.0698], ["C", 0.5, 0.6667, 0.0698], ["C", 0.5, 0.1667, 0.0698], ["C", 0.6667, 0.5, 0.0698], ["C", 0.8333, 0.8333, 0.0698], ["C", 0.6667, 1.0, 0.0698], ["C", 0.8333, 0.3333, 0.0698], ["C", 0.0, 0.6667, 0.0698], ["C", 0.0, 0.1667, 0.0698], ["Si", 0.1667, 0.5, 0.1118], ["Si", 0.3333, 0.8333, 0.1118], ["Si", 0.1667, 1.0, 0.1118], ["Si", 0.3333, 0.3333, 0.1118], ["Si", 0.5, 0.6667, 0.1118], ["Si", 0.5, 0.1667, 0.1118], ["Si", 0.6667, 0.5, 0.1118], ["Si", 0.8333, 0.8333, 0.1118], ["Si", 0.6667, 1.0, 0.1118], ["Si", 0.8333, 0.3333, 0.1118], ["Si", 0.0, 0.6667, 0.1118], ["Si", 0.0, 0.1667, 0.1118], ["C", 0.1667, 0.6667, 0.1258], ["C", 0.3333, 0.0, 0.1258], ["C", 0.1667, 0.1667, 0.1258], ["C", 0.3333, 0.5, 0.1258], ["C", 0.5, 0.8333, 0.1258], ["C", 0.5, 0.3333, 0.1258], ["C", 0.6667, 0.6667, 0.1258], ["C", 0.8333, 0.0, 0.1258], ["C", 0.6667, 0.1667, 0.1258], ["C", 0.8333, 0.5, 0.1258], ["C", 0.0, 0.8333, 0.1258], ["C", 0.0, 0.3333, 0.1258], ["Si", 0.1667, 0.6667, 0.1677], ["Si", 0.3333, 0.0, 0.1677], ["Si", 0.1667, 0.1667, 0.1677], ["Si", 0.3333, 0.5, 0.1677], ["Si", 0.5, 0.8333, 0.1677], ["Si", 0.5, 0.3333, 0.1677], ["Si", 0.6667, 0.6667, 0.1677], ["Si", 0.8333, 0.0, 0.1677], ["Si", 0.6667, 0.1667, 0.1677], ["Si", 0.8333, 0.5, 0.1677], ["Si", 0.0, 0.8333, 0.1677], ["Si", 0.0, 0.3333, 0.1677], ["C", 1.0, 0.5, 0.1816], ["C", 0.1667, 0.8333, 0.1816], ["C", 0.0, 0.0, 0.1816], ["C", 0.1667, 0.3333, 0.1816], ["C", 0.3333, 0.6667, 0.1816], ["C", 0.3333, 0.1667, 0.1816], ["C", 0.5, 0.5, 0.1816], ["C", 0.6667, 0.8333, 0.1816], ["C", 0.5, 1.0, 0.1816], ["C", 0.6667, 0.3333, 0.1816], ["C", 0.8333, 0.6667, 0.1816], ["C", 0.8333, 0.1667, 0.1816], ["Si", 1.0, 0.5, 0.2236], ["Si", 0.1667, 0.8333, 0.2236], ["Si", 0.0, 0.0, 0.2236], ["Si", 0.1667, 0.3333, 0.2236], ["Si", 0.3333, 0.6667, 0.2236], ["Si", 0.3333, 0.1667, 0.2236], ["Si", 0.5, 0.5, 0.2236], ["Si", 0.6667, 0.8333, 0.2236], ["Si", 0.5, 1.0, 0.2236], ["Si", 0.6667, 0.3333, 0.2236], ["Si", 0.8333, 0.6667, 0.2236], ["Si", 0.8333, 0.1667, 0.2236], ["C", 0.1667, 0.6667, 0.2376], ["C", 0.3333, 0.0, 0.2376], ["C", 0.1667, 0.1667, 0.2376], ["C", 0.3333, 0.5, 0.2376], ["C", 0.5, 0.8333, 0.2376], ["C", 0.5, 0.3333, 0.2376], ["C", 0.6667, 0.6667, 0.2376], ["C", 0.8333, 0.0, 0.2376], ["C", 0.6667, 0.1667, 0.2376], ["C", 0.8333, 0.5, 0.2376], ["C", 0.0, 0.8333, 0.2376], ["C", 0.0, 0.3333, 0.2376], ["H", 0.1667, 0.6667, 0.2614], ["H", 0.3333, 0.0, 0.2614], ["H", 0.1667, 0.1667, 0.2614], ["H", 0.3333, 0.5, 0.2614], ["H", 0.5, 0.8333, 0.2614], ["H", 0.5, 0.3333, 0.2614], ["H", 0.6667, 0.6667, 0.2614], ["H", 0.8333, 0.0, 0.2614], ["H", 0.6667, 0.1667, 0.2614], ["H", 0.8333, 0.5, 0.2614], ["H", 0.0, 0.8333, 0.2614], ["H", 0.0, 0.3333, 0.2614], ["Si", 0.6273, 0.9507, 0.7252], ["Ho", 0.5362, 0.7688, 0.8], ["O", 0.1684, 0.7303, 0.8292], ["O", 0.6611, 0.3059, 0.9646], ["O", 0.0453, 0.3369, 0.7545], ["O", 0.676, 0.8187, 0.6455], ["Ho", 0.5765, 0.179, 0.82], ["O", 0.6585, 0.6438, 0.6955], ["O", 0.3983, 0.8955, 0.7926], ["O", 0.6169, 0.6025, 0.8781], ["Ho", 0.9029, 0.2061, 0.8418], ["O", 0.0021, 0.5196, 0.6429], ["O", 0.4912, 0.5029, 0.6464], ["Ho", 0.8724, 0.1235, 0.7684], ["O", 0.345, 0.0259, 0.8355], ["O", 0.9976, 0.9817, 0.9625], ["O", 0.1591, 0.8108, 0.6445], ["O", 0.7468, 0.3955, 0.7044], ["O", 0.145, 0.429, 0.8513], ["Ho", 0.496, 0.4448, 0.8013], ["Si", 0.1336, 0.3646, 0.6791], ["O", 0.7388, 0.1339, 0.8031], ["Si", 0.6909, 0.5139, 0.8649], ["Ho", 0.7054, 0.6336, 0.7432], ["Ho", 0.2944, 0.7744, 0.7535], ["O", 0.6638, 0.3336, 0.6457], ["O", 0.9444, 0.4384, 0.8204], ["Ho", 0.5871, 0.2705, 0.7421], ["O", 0.475, 0.1735, 0.6987], ["O", 0.1782, 0.8354, 0.9635], ["O", 0.2715, 0.4888, 0.6979], ["O", 0.053, 0.8704, 0.9116], ["O", 0.8763, 0.6791, 0.6474], ["Si", 0.3294, 0.3257, 0.9424], ["O", 0.6876, 0.1246, 0.7309], ["O", 0.4167, 0.5691, 0.8264], ["O", 0.0001, 0.1526, 0.8067], ["O", 0.6476, 0.8225, 0.9642], ["Ho", 0.3126, 0.8085, 0.9317], ["O", 0.3011, 0.2267, 0.9124], ["O", 0.4894, 0.7648, 0.9049], ["O", 0.2998, 0.1601, 0.6464], ["O", 0.3366, 0.1974, 0.9643], ["O", 0.658, 0.8901, 0.7559], ["Ho", 0.5683, 0.4063, 0.6809], ["Ho", 0.8478, 0.8469, 0.681], ["O", 0.7216, 0.9434, 0.6981], ["Ho", 0.0402, 0.5579, 0.863], ["O", 0.9271, 0.3582, 0.8944], ["Ho", 0.1171, 0.4462, 0.9316], ["Ho", 0.2424, 0.0428, 0.8874], ["O", 0.6626, 0.6607, 0.7887], ["O", 0.8073, 0.8261, 0.9179], ["O", 0.8549, 0.6961, 0.961], ["Si", 0.1497, 0.1026, 0.6658], ["Si", 0.7549, 0.2961, 0.8928], ["O", 0.0817, 0.0086, 0.8519], ["Ho", 0.5813, 0.6646, 0.9314], ["Ho", 0.5819, 0.9615, 0.8821], ["O", 0.4933, 0.4145, 0.7345], ["Ho", 0.94, 0.617, 0.7972], ["O", 0.2156, 0.9148, 0.7344], ["Ho", 0.2438, 0.3248, 0.7399], ["Ho", 0.3633, 0.5717, 0.874], ["O", 0.0493, 0.8643, 0.7821], ["Ho", 0.877, 0.8516, 0.8721], ["Si", 0.0202, 0.6622, 0.6595], ["O", 0.4513, 0.8421, 0.8434], ["O", 0.0039, 0.4923, 0.9629], ["O", 0.0869, 0.6089, 0.766], ["O", 0.7875, 0.4922, 0.7604], ["O", 0.7192, 0.4264, 0.8923], ["O", 0.4907, 0.2415, 0.7853], ["O", 0.3361, 0.6773, 0.6445], ["O", 0.4999, 0.0127, 0.6485], ["O", 0.4823, 0.4693, 0.9624], ["Ho", 0.7202, 0.2001, 0.677], ["O", 0.8324, 0.1653, 0.6435], ["O", 0.3596, 0.6235, 0.7712], ["Si", 0.0729, 0.9201, 0.7467], ["O", 0.8108, 0.1646, 0.9643], ["O", 0.9174, 0.8228, 0.7293], ["O", 0.6964, 0.2005, 0.8625], ["O", 0.3395, 0.4667, 0.9188], ["Si", 0.6649, 0.1639, 0.9534], ["Si", 0.9396, 0.8447, 0.9395], ["O", 0.0486, 0.6607, 0.694], ["O", 0.3202, 0.6497, 0.9625], ["O", 0.2709, 0.3211, 0.7885], ["O", 0.1944, 0.6238, 0.8995], ["O", 0.159, 0.3538, 0.6439], ["O", 0.1191, 0.9679, 0.6858], ["O", 0.3888, 0.9681, 0.8971], ["O", 0.8553, 0.6328, 0.8522], ["O", 0.5174, 0.014, 0.9636], ["O", 0.7848, 0.9861, 0.8619], ["Ho", 0.4843, 0.684, 0.6757], ["O", 0.9808, 0.3397, 0.6912], ["Si", 0.3295, 0.8698, 0.8265], ["Ho", 0.9589, 0.476, 0.7268], ["Ho", 0.324, 0.958, 0.6856], ["O", 0.1836, 0.3222, 0.9623], ["O", 0.1497, 0.2196, 0.6894], ["O", 0.5988, 0.3952, 0.839], ["O", 0.1046, 0.0873, 0.7513], ["Ho", 0.1736, 0.4615, 0.8001], ["Ho", 0.1564, 0.0828, 0.806], ["O", 0.0058, 0.0254, 0.644], ["O", 0.671, 0.1677, 0.9173], ["O", 0.4548, 0.8601, 0.7137]]}, "definitions": "The barrier for holes is the channel's valence edge less the insulator's, and that for electrons is the insulator's conduction edge less the channel's. By our own rule, the glass's valence edge passes over one filled level for every 20 anions, which in oxides usually puts it 0.2 to 0.7 eV under the highest, and with nitrogen can put it further. Its conduction edge passes over up to as many empty levels that are spread over fewer than ten atoms.", "run_times": ["r²SCAN and HSE06 on the channel's crystal in our DFT code (8 atoms): 8 s on 16 vCPUs (Intel Xeon).", "melt, quench and vibrations of the glass with PET-MAD, 6 runs (106 atoms): 1,112 to 1,254 s each on 4 vCPUs (Intel Xeon).", "r²SCAN relaxation of the glass in our DFT code, 6 runs (106 atoms): 149 to 570 s each on 16 vCPUs (Intel Xeon).", "levels of the glass in our DFT code, once with HSE06 and twice with dielectric-dependent PBE0, 6 runs (106 atoms): 219 to 555 s each on 16 vCPUs (AMD EPYC, Intel Xeon).", "melt and quench of the insulator on the channel with PET-MAD, 10 runs (278 atoms): 592 to 1,473 s each on 16 vCPUs (AMD EPYC, Intel Xeon).", "r²SCAN relaxation of the stack in our DFT code, 10 runs (374 atoms): 213 to 825 s each on 16 vCPUs (AMD EPYC, Intel Xeon)."]}